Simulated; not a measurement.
{"material": "Ba₀.₅Ca₀.₅Hf₀.₂₅Sn₀.₇₅O₃/CaHfO₃ on KTaO₃(001)", "family": "junctions of perovskite oxides", "design": {"substrate": "KTaO3", "face": "001", "first": "Ba0.5Ca0.5Hf0.25Sn0.75O3", "second": "CaHfO3"}, "junction": "Ba₀.₅Ca₀.₅Hf₀.₂₅Sn₀.₇₅O₃/CaHfO₃ on KTaO₃(001)", "structure": "perovskite", "substrate": "KTaO₃", "face": "(001)", "method": {"program": "dft", "version": "0.2.0 for most permittivities and relaxations of superlattices", "settings": "PAW at 520 eV. Each layer is relaxed in r²SCAN as a strained bulk crystal. Its band edges are those of a dielectric-dependent hybrid, which is PBE0 with its share of exact exchange set once to the inverse of the layer's electronic permittivity in r²SCAN. r²SCAN adds the shifts from a finer k-mesh and from spin–orbit coupling. The potentials at the atoms of an r²SCAN superlattice line up the two layers, whose middles are held while the interfaces relax, and the barriers are the mean of its two interfaces'."}, "check_against_measurements": {"summary": "The barrier for holes was compared with five measured junctions (Schafranek et al., 2011; Treske et al., 2015; Baniecki et al., 2017; Kim et al., 2019; Hoffmann et al., 2026), which are too few for a verdict. Two of the five are photoemission values that their authors think 0.3 and 0.4 eV too small, and two more junctions were left out since laboratories disagree. Its mean error was 0.58 eV in a value, more than the measured values' mean size of 0.34 eV, and 0.43 eV in a change between two junctions, which beats predicting no change (0.73 eV) only through one of the five. Two barriers calculated as 1.1 eV were measured as 0.16 and 0.30 eV, and one calculated as −0.54 eV as 0.15 eV. HSE06, which hadn't been chosen beforehand, did better on the same five, with 0.37 eV in a value and 0.16 eV in a change. The barrier for electrons did worse than predicting no change, with a mean error of 1.2 eV on six junctions, whose values were derived from valence offsets and gaps, or from tunnelling fits that their authors call underestimates (Kim et al., 2017 and 2019; Cho et al., 2021). Alloys and the gaps are unchecked.", "properties": {"barrier for holes": {"bar": "missed, with too few cases, an error in a change of 0.43 eV, against a bar of 0.35 and 0.73 for predicting no change, and an error in a value of 0.58 eV, against a bar of 0.17", "least_change_taken_as_resolved": "0.75 eV"}}, "failed": {"barrier for electrons": "an error in a change of 0.83 eV, against a bar of 0.13 and 0.27 for predicting no change"}}, "warnings": "An alloy is one small ordered cell, the interfaces are undoped, and the atoms don't vibrate. Whether a layer could be grown, or would relax its strain, separate or take another structure, is untested. Each bulk layer keeps a centre of inversion, so a ferroelectric is calculated unpolarised. The superlattice's free planes can polarise. In five junctions with a titanate, barring their moves in the plane changed the r²SCAN line-up by up to 0.05 eV. Relaxed in the DFT code's r²SCAN, eleven alloys' lattice constants lay from 0.1% below to 0.8% above the interpolated ones, so an alloy's strains can be out by that much. Two B cations in equal amounts are in rock-salt order, whose gap may be far from a random alloy's. The layers share an AO plane at one interface and a BO₂ plane at the other, and the barriers are the mean of the two. Those planes leave no charge even where the cations' valences differ, so any electron gas is left out.", "definitions": "The barrier for electrons is the second layer's conduction edge less the first's, and that for holes is the first's valence edge less the second's. Of the four methods, the last is the result, and the only one that the check against measurements speaks of. The substrate only sets the lattice in the plane. Strain is positive under tension, against a lattice that in an alloy is interpolated linearly between calculated ones.", "barriers_from_the_first_layer_into_the_second_eV": {"r²SCAN": {"electrons": 1.624, "holes": -0.289}, "HSE06": {"electrons": 1.829, "holes": -0.341}, "dielectric-dependent hybrid": {"electrons": 1.852, "holes": -0.347}, "that hybrid with spin–orbit coupling": {"electrons": 1.819, "holes": -0.383}}, "calculated_alignment": "staggered (type II)", "layers": [{"material": "Ba₀.₅Ca₀.₅Hf₀.₂₅Sn₀.₇₅O₃", "is_an_ordered_model_of_an_alloy": true, "strains_along_the_cell_vectors_in_the_plane_percent": [-1.55, -1.55], "principal_strains_in_the_plane_percent": [-1.55, -1.55], "strain_along_the_growth_percent": 2.07, "mean_bonds_A": {"Hf–O": 2.068, "Sn–O": 2.058}, "mean_B_O_B_angles_degrees": {"in the plane": 157.1, "across the plane": 159.1}, "electronic_permittivity_r2scan": 4.08, "share_of_exact_exchange": 0.245, "orbitals_of_the_edges_r2scan": {"valence": {"O 2p": 0.979, "Ba 5p": 0.013}, "conduction": {"O 2s": 0.234, "O 2p": 0.193, "Hf 6s": 0.027, "Hf 5d": 0.006, "Sn 5s": 0.424, "Ba 5s": 0.007, "Ba 6s": 0.057, "Ca 4s": 0.047}}, "gap_eV": {"r²SCAN": 3.611, "HSE06": 4.569, "dielectric-dependent hybrid": 5.257, "that hybrid with spin–orbit coupling": 5.26}, "structure_before_relaxing_A": {"symbols": ["O", "O", "O", "O", "O", "O", "O", "O", "O", "O", "O", "O", "Hf", "Sn", "Sn", "Sn", "Ba", "Ca", "Ba", "Ca"], "cell": [[5.643, 0.0, 0.0], [0.0, 5.643, 0.0], [0.0, 0.0, 8.182467]], "positions": [[1.269675, 1.551825, -0.204569], [4.091175, 1.269675, 0.204569], [1.551825, 4.373325, -0.204569], [4.373325, 4.091175, 0.204569], [0.282141, 0.0, 2.045617], [2.539359, 2.8215, 2.045617], [1.269675, 1.551825, 4.295802], [4.091175, 1.269675, 3.886665], [1.551825, 4.373325, 4.295802], [4.373325, 4.091175, 3.886665], [-0.282141, 0.0, 6.13685], [3.103641, 2.8215, 6.13685], [0.0, 0.0, 0.0], [2.8215, 2.8215, 0.0], [0.0, 0.0, 4.091234], [2.8215, 2.8215, 4.091234], [2.8215, 0.0, 2.045617], [0.0, 2.8215, 2.045617], [2.8215, 0.0, 6.13685], [0.0, 2.8215, 6.13685]]}, "structure_after_relaxing_A": {"symbols": ["O", "O", "O", "O", "O", "O", "O", "O", "O", "O", "O", "O", "Hf", "Sn", "Sn", "Sn", "Ba", "Ca", "Ba", "Ca"], "cell": [[5.643, 0.0, 0.0], [0.0, 5.643, 0.0], [-0.004664, 0.014571, 8.273655]], "positions": [[1.152756, 1.695094, 7.909535], [4.018778, 1.210464, 0.031438], [1.619558, 4.447107, 8.242217], [4.48558, 3.962477, 0.36412], [0.170845, 0.313329, 2.075579], [2.436507, 2.681749, 2.078746], [1.144141, 1.683076, 4.509601], [4.032164, 1.221279, 4.092085], [1.606172, 4.436292, 4.18157], [4.494195, 3.974495, 3.764054], [5.46749, -0.298758, 6.198075], [3.201829, 2.975822, 6.194908], [0.0, -0.0, 0.0], [2.8215, 2.8215, 0.0], [-0.002332, 0.007286, 4.136827], [2.819168, 2.828786, 4.136827], [2.874146, -0.075754, 2.077955], [0.057642, 2.722776, 2.090061], [2.764189, 0.090325, 6.1957], [-0.062307, 2.934795, 6.183594]]}}, {"material": "CaHfO₃", "is_an_ordered_model_of_an_alloy": false, "strains_along_the_cell_vectors_in_the_plane_percent": [0.04, 0.04], "principal_strains_in_the_plane_percent": [0.04, 0.04], "strain_along_the_growth_percent": -0.06, "mean_bonds_A": {"Hf–O": 2.082}, "mean_B_O_B_angles_degrees": {"in the plane": 147.2, "across the plane": 145.7}, "electronic_permittivity_r2scan": 4.09, "share_of_exact_exchange": 0.245, "orbitals_of_the_edges_r2scan": {"valence": {"O 2p": 0.982, "Hf 5p": 0.007, "Hf 4f": 0.009}, "conduction": {"O 2p": 0.034, "Hf 5d": 0.966}}, "gap_eV": {"r²SCAN": 4.946, "HSE06": 6.058, "dielectric-dependent hybrid": 6.763, "that hybrid with spin–orbit coupling": 6.695}, "structure_before_relaxing_A": {"symbols": ["O", "O", "O", "O", "O", "O", "O", "O", "O", "O", "O", "O", "Hf", "Hf", "Hf", "Hf", "Ca", "Ca", "Ca", "Ca"], "cell": [[5.643, 0.0, 0.0], [0.0, 5.643, 0.0], [0.0, 0.0, 7.975304]], "positions": [[1.269675, 1.551825, -0.199397], [4.091175, 1.269675, 0.199397], [1.551825, 4.373325, -0.199397], [4.373325, 4.091175, 0.199397], [0.28213, 0.0, 1.993826], [2.53937, 2.8215, 1.993826], [1.269675, 1.551825, 4.187049], [4.091175, 1.269675, 3.788255], [1.551825, 4.373325, 4.187049], [4.373325, 4.091175, 3.788255], [-0.28213, 0.0, 5.981478], [3.10363, 2.8215, 5.981478], [0.0, 0.0, 0.0], [2.8215, 2.8215, 0.0], [0.0, 0.0, 3.987652], [2.8215, 2.8215, 3.987652], [2.8215, 0.0, 1.993826], [0.0, 2.8215, 1.993826], [2.8215, 0.0, 5.981478], [0.0, 2.8215, 5.981478]]}, "structure_after_relaxing_A": {"symbols": ["O", "O", "O", "O", "O", "O", "O", "O", "O", "O", "O", "O", "Hf", "Hf", "Hf", "Hf", "Ca", "Ca", "Ca", "Ca"], "cell": [[5.643, 0.0, 0.0], [0.0, 5.643, 0.0], [0.0, 0.0, 7.972206]], "positions": [[1.129533, 1.690237, 7.539489], [3.951033, 1.131263, 0.432716], [1.691967, 4.511737, 7.539489], [4.513467, 3.952763, 0.432716], [0.579225, 0.209389, 1.993051], [2.242275, 3.030889, 1.993051], [1.129533, 1.690237, 4.418819], [3.951033, 1.131263, 3.553387], [1.691967, 4.511737, 4.418819], [4.513467, 3.952763, 3.553387], [5.063775, -0.209389, 5.979154], [3.400725, 2.612111, 5.979154], [0.0, -0.0, -0.0], [2.8215, 2.8215, -0.0], [0.0, -0.0, 3.986103], [2.8215, 2.8215, 3.986103], [2.878984, -0.253454, 1.993051], [-0.057484, 2.568046, 1.993051], [2.764016, 0.253454, 5.979154], [0.057484, 3.074954, 5.979154]]}}], "superlattice": {"thicknesses_A": {"Ba₀.₅Ca₀.₅Hf₀.₂₅Sn₀.₇₅O₃": 22.8, "CaHfO₃": 25.9}, "atoms_held": [1, 3, 6, 8, 11, 14, 17, 20, 23, 26, 29, 31, 34, 36, 39, 42, 45, 48, 51, 53, 56, 59, 63, 66, 70, 73, 76, 79, 82, 85, 89, 92, 95, 98, 102, 105, 108, 111, 115, 118], "structure_before_relaxing_A": {"symbols": ["O", "O", "O", "O", "O", "O", "O", "O", "O", "O", "O", "O", "O", "O", "O", "O", "O", "O", "O", "O", "O", "O", "O", "O", "O", "O", "O", "O", "O", "O", "O", "O", "O", "Hf", "Hf", "Hf", "Sn", "Sn", "Sn", "Sn", "Sn", "Sn", "Sn", "Sn", "Ba", "Ba", "Ba", "Ca", "Ca", "Ca", "Ba", "Ba", "Ca", "Ca", "Ca", "O", "O", "O", "O", "O", "O", "O", "O", "O", "O", "O", "O", "O", "O", "O", "O", "O", "O", "O", "O", "O", "O", "O", "O", "O", "O", "O", "O", "O", "O", "O", "O", "O", "O", "O", "O", "O", "O", "O", "Hf", "Hf", "Hf", "Hf", "Hf", "Hf", "Hf", "Hf", "Hf", "Hf", "Hf", "Hf", "Hf", "Ca", "Ca", "Ca", "Ca", "Ca", "Ca", "Ca", "Ca", "Ca", "Ca", "Ca", "Ca", "Ca"], "cell": [[5.643, 0.0, 0.0], [0.0, 5.643, 0.0], [-0.012826, 0.04007, 48.662221]], "positions": [[1.144594, 1.720593, 48.298101], [1.152756, 1.695094, 7.909535], [1.148092, 1.709665, 16.18319], [4.014114, 1.225035, 8.305093], [4.00945, 1.239606, 16.578748], [1.611396, 4.472606, 48.630783], [1.619558, 4.447107, 8.242217], [1.614894, 4.461678, 16.515872], [4.480916, 3.977048, 8.637775], [4.476252, 3.991619, 16.91143], [0.170845, 0.313329, 2.075579], [0.166181, 0.3279, 10.349234], [0.161517, 0.342471, 18.622889], [2.436507, 2.681749, 2.078746], [2.431843, 2.69632, 10.352401], [2.427179, 2.710891, 18.626056], [1.144141, 1.683076, 4.509601], [1.139477, 1.697647, 12.783256], [1.134813, 1.712218, 21.056911], [4.032164, 1.221279, 4.092085], [4.0275, 1.23585, 12.36574], [4.022836, 1.250421, 20.639395], [1.606172, 4.436292, 4.18157], [1.601508, 4.450863, 12.455225], [1.596844, 4.465434, 20.72888], [4.494195, 3.974495, 3.764054], [4.489531, 3.989066, 12.037709], [4.484867, 4.003637, 20.311364], [5.46749, 5.344242, 6.198075], [5.462826, 5.358813, 14.47173], [3.201829, 2.975822, 6.194908], [3.197165, 2.990393, 14.468563], [3.192501, 3.004964, 22.742218], [0.0, -0.0, 0.0], [5.638336, 0.014571, 8.273655], [5.633672, 0.029142, 16.54731], [2.816836, 2.836071, 8.273655], [2.812172, 2.850642, 16.54731], [5.640668, 0.007286, 4.136827], [5.636004, 0.021857, 12.410482], [5.63134, 0.036428, 20.684137], [2.819168, 2.828786, 4.136827], [2.814504, 2.843357, 12.410482], [2.80984, 2.857928, 20.684137], [2.874146, 5.567246, 2.077955], [2.869482, 5.581817, 10.35161], [2.864818, 5.596388, 18.625265], [0.057642, 2.722776, 2.090061], [0.052978, 2.737347, 10.363716], [0.048314, 2.751918, 18.637371], [2.764189, 0.090325, 6.1957], [2.759525, 0.104896, 14.469355], [5.580693, 2.934795, 6.183594], [5.576029, 2.949366, 14.457249], [5.571365, 2.963937, 22.730904], [1.116707, 1.730307, 24.312886], [1.116707, 1.730307, 32.285092], [1.116707, 1.730307, 40.257298], [3.938207, 1.171333, 25.178319], [3.938207, 1.171333, 33.150525], [3.938207, 1.171333, 41.122731], [3.951033, 1.131263, 0.432716], [1.679141, 4.551807, 24.312886], [1.679141, 4.551807, 32.285092], [1.679141, 4.551807, 40.257298], [4.500641, 3.992833, 25.178319], [4.500641, 3.992833, 33.150525], [4.500641, 3.992833, 41.122731], [4.513467, 3.952763, 0.432716], [0.566399, 0.249459, 26.738654], [0.566399, 0.249459, 34.71086], [0.566399, 0.249459, 42.683066], [2.229449, 3.070959, 26.738654], [2.229449, 3.070959, 34.71086], [2.229449, 3.070959, 42.683066], [1.116707, 1.730307, 29.164422], [1.116707, 1.730307, 37.136628], [1.116707, 1.730307, 45.108834], [3.938207, 1.171333, 28.29899], [3.938207, 1.171333, 36.271196], [3.938207, 1.171333, 44.243402], [1.679141, 4.551807, 29.164422], [1.679141, 4.551807, 37.136628], [1.679141, 4.551807, 45.108834], [4.500641, 3.992833, 28.29899], [4.500641, 3.992833, 36.271196], [4.500641, 3.992833, 44.243402], [5.050949, 5.473681, 22.752551], [5.050949, 5.473681, 30.724757], [5.050949, 5.473681, 38.696963], [5.050949, 5.473681, 46.669169], [3.387899, 2.652181, 30.724757], [3.387899, 2.652181, 38.696963], [3.387899, 2.652181, 46.669169], [5.630174, 0.04007, 24.745603], [5.630174, 0.04007, 32.717809], [5.630174, 0.04007, 40.690015], [2.808674, 2.86157, 24.745603], [2.808674, 2.86157, 32.717809], [2.808674, 2.86157, 40.690015], [2.8215, 2.8215, 0.0], [5.630174, 0.04007, 28.731706], [5.630174, 0.04007, 36.703912], [5.630174, 0.04007, 44.676118], [2.808674, 2.86157, 28.731706], [2.808674, 2.86157, 36.703912], [2.808674, 2.86157, 44.676118], [2.866158, 5.429616, 26.738654], [2.866158, 5.429616, 34.71086], [2.866158, 5.429616, 42.683066], [5.57269, 2.608116, 26.738654], [5.57269, 2.608116, 34.71086], [5.57269, 2.608116, 42.683066], [2.75119, 0.293524, 22.752551], [2.75119, 0.293524, 30.724757], [2.75119, 0.293524, 38.696963], [2.75119, 0.293524, 46.669169], [0.044658, 3.115024, 30.724757], [0.044658, 3.115024, 38.696963], [0.044658, 3.115024, 46.669169]]}, "structure_after_relaxing_A": {"symbols": ["O", "O", "O", "O", "O", "O", "O", "O", "O", "O", "O", "O", "O", "O", "O", "O", "O", "O", "O", "O", "O", "O", "O", "O", "O", "O", "O", "O", "O", "O", "O", "O", "O", "Hf", "Hf", "Hf", "Sn", "Sn", "Sn", "Sn", "Sn", "Sn", "Sn", "Sn", "Ba", "Ba", "Ba", "Ca", "Ca", "Ca", "Ba", "Ba", "Ca", "Ca", "Ca", "O", "O", "O", "O", "O", "O", "O", "O", "O", "O", "O", "O", "O", "O", "O", "O", "O", "O", "O", "O", "O", "O", "O", "O", "O", "O", "O", "O", "O", "O", "O", "O", "O", "O", "O", "O", "O", "O", "O", "Hf", "Hf", "Hf", "Hf", "Hf", "Hf", "Hf", "Hf", "Hf", "Hf", "Hf", "Hf", "Hf", "Ca", "Ca", "Ca", "Ca", "Ca", "Ca", "Ca", "Ca", "Ca", "Ca", "Ca", "Ca", "Ca"], "cell": [[5.643, 0.0, 0.0], [0.0, 5.643, 0.0], [-0.012826, 0.04007, 48.662221]], "positions": [[1.176361, 1.674823, 48.289295], [1.152756, 1.695094, 7.909535], [1.13398, 1.702756, 16.203073], [4.014114, 1.225035, 8.305093], [4.007699, 1.239823, 16.652491], [1.695053, 4.521124, 48.296902], [1.619558, 4.447107, 8.242217], [1.608403, 4.452793, 16.480986], [4.480916, 3.977048, 8.637775], [4.46087, 3.982293, 16.902214], [0.206544, 0.270424, 2.086248], [0.166181, 0.3279, 10.349234], [0.21355, 0.273206, 18.637582], [2.409766, 2.737476, 2.078063], [2.431843, 2.69632, 10.352401], [2.366225, 2.777419, 18.661335], [1.126884, 1.674544, 4.508749], [1.139477, 1.697647, 12.783256], [1.204378, 1.654413, 21.109654], [4.027887, 1.225761, 4.033201], [4.0275, 1.23585, 12.36574], [4.002989, 1.18934, 20.54695], [1.579121, 4.414558, 4.238652], [1.601508, 4.450863, 12.455225], [1.68971, 4.506734, 21.070681], [4.470247, 3.973602, 3.799299], [4.489531, 3.989066, 12.037709], [4.57651, 3.936884, 20.273624], [5.449381, 5.35786, 6.203522], [5.462826, 5.358813, 14.47173], [3.205144, 2.954108, 6.196225], [3.197165, 2.990393, 14.468563], [3.351303, 2.739255, 22.710691], [-0.003806, -0.009272, -0.020354], [5.638336, 0.014571, 8.273655], [5.630166, 0.003442, 16.561511], [2.816836, 2.836071, 8.273655], [2.795357, 2.842723, 16.561204], [5.629622, -0.006546, 4.139645], [5.636004, 0.021857, 12.410482], [5.644428, 0.024876, 20.723174], [2.799923, 2.822604, 4.140561], [2.814504, 2.843357, 12.410482], [2.858681, 2.854158, 20.716784], [2.85672, 5.536951, 2.07245], [2.869482, 5.581817, 10.35161], [2.850254, 5.558137, 18.66635], [0.030596, 2.664287, 2.198646], [0.052978, 2.737347, 10.363716], [-0.001508, 2.673153, 18.580554], [2.765317, 0.091415, 6.194831], [2.759525, 0.104896, 14.469355], [5.584396, 2.945169, 6.189844], [5.576029, 2.949366, 14.457249], [5.687135, 3.071693, 22.639113], [1.102726, 1.771659, 24.28049], [1.116707, 1.730307, 32.285092], [1.121343, 1.72843, 40.252329], [3.948578, 1.185125, 25.089725], [3.938207, 1.171333, 33.150525], [3.947254, 1.175133, 41.131668], [3.947966, 1.087455, 0.107111], [1.736771, 4.611403, 24.31614], [1.679141, 4.551807, 32.285092], [1.68044, 4.549231, 40.253166], [4.510457, 4.014502, 25.154382], [4.500641, 3.992833, 33.150525], [4.503607, 3.99398, 41.11843], [4.606964, 3.86495, 0.449319], [0.568132, 0.261282, 26.708889], [0.566399, 0.249459, 34.71086], [0.579838, 0.252986, 42.680095], [2.240904, 3.074902, 26.711379], [2.229449, 3.070959, 34.71086], [2.22891, 3.065717, 42.678235], [1.125323, 1.732305, 29.148191], [1.116707, 1.730307, 37.136628], [1.127667, 1.729209, 45.12649], [3.945549, 1.178746, 28.267162], [3.938207, 1.171333, 36.271196], [3.954576, 1.169655, 44.276506], [1.680405, 4.553047, 29.148342], [1.679141, 4.551807, 37.136628], [1.713314, 4.568069, 45.086976], [4.508871, 3.997087, 28.281228], [4.500641, 3.992833, 36.271196], [4.507249, 3.998346, 44.21175], [5.128686, 5.427715, 22.700059], [5.057845, 5.481649, 30.712987], [5.050949, 5.473681, 38.696963], [5.106535, 5.409472, 46.664954], [3.386163, 2.656003, 30.714373], [3.387899, 2.652181, 38.696963], [3.374935, 2.733609, 46.657385], [5.661344, 0.041005, 24.711896], [5.630174, 0.04007, 32.717809], [5.635666, 0.039355, 40.687504], [2.808255, 2.883306, 24.714486], [2.808674, 2.86157, 32.717809], [2.811701, 2.86193, 40.688097], [2.877901, 2.820948, -0.011516], [5.634846, 0.046039, 28.712483], [5.630174, 0.04007, 36.703912], [5.656441, 0.024251, 44.667672], [2.81564, 2.86819, 28.712848], [2.808674, 2.86157, 36.703912], [2.815217, 2.86599, 44.665766], [2.881824, 5.443454, 26.682781], [2.866158, 5.429616, 34.71086], [2.883661, 5.429016, 42.696971], [5.5783, 2.617099, 26.703747], [5.57269, 2.608116, 34.71086], [5.574827, 2.603507, 42.674134], [2.800005, 0.306768, 22.690241], [2.749751, 0.294129, 30.713455], [2.75119, 0.293524, 38.696963], [2.795025, 0.294662, 46.679941], [0.049837, 3.116091, 30.71054], [0.044658, 3.115024, 38.696963], [0.061626, 3.069944, 46.717692]]}}, "run_times": ["r²SCAN relaxation of a strained layer in the DFT code, 4 runs (20 atoms): 42 to 119 s each on 16 vCPUs (AMD EPYC, Intel Xeon).", "r²SCAN bands and permittivity of a strained layer in the DFT code, 2 runs (20 atoms): 122 to 216 s each on 16 vCPUs (Intel Xeon).", "r²SCAN, HSE06, dielectric-dependent hybrid and spin–orbit levels of a strained layer in the DFT code, 2 runs (20 atoms): 144 to 403 s each on 16 vCPUs (AMD EPYC, Intel Xeon).", "r²SCAN relaxation of the superlattice (120 atoms): 336 s on 16 vCPUs (Intel Xeon)."]}